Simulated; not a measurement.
{"formula": "Tl4PoCl2", "space_group": "I-42d", "property": "electric field gradients and quadrupole couplings", "method": {"name": "r²SCAN+rVV10", "program": "dft", "known_error": "In our tests on 74 crystals, 83 quadrupole couplings of various elements lay typically 10% from the measured ones, and within 25% four times in five, though small ones can be far off."}, "notes": ["The gradients are for atoms at rest. Vzz is the tensor's principal value of largest size. A coupling is the size of eQVzz/h, for the isotope's tabulated quadrupole moment Q (Stone, IAEA, INDC(NDS)-0833, 2021).", "Spin–orbit coupling is left out, which can move the gradients at and beside Tl and Po. In our tests it moved some heavy elements' by next to nothing, and Bi's in Bi₂Se₃ by over half.", "We haven't compared a gradient at Tl and Po with measurement, so the known error doesn't cover it.", "The remaining notes are on the crystal's structure and ground state.", "Nearly all the compounds of Po from which the hull is built are copies of like elements' compounds, so a missing competing phase is likelier than usual.", "The ground state's two gaps alone don't show whether spin–orbit coupling has inverted the bands.", "Without spin–orbit coupling, the gap in r²SCAN+rVV10 of a compound of Pb, Bi or Po can be far wider than the real one, as it is in PbTe and Bi₂Te₃.", "With spin–orbit coupling a gap in r²SCAN+rVV10 is usually too narrow, unless the bands are inverted, so it needn't be nearer the real one than the gap without."], "caution": "Some of these results are doubtful; see the notes after them.", "structure": {"cell": {"a": 9.572, "c": 9.808}, "sites": [["Tl", "16e", 0.0717, 0.169, 0.3122], ["Po", "4a", 0, 0, 0], ["Cl", "8d", 0.3416, 0.25, 0.125]], "relaxed_in": "r²SCAN+rVV10", "starting_structure": "a guess, made by putting other elements into another crystal's structure, with its cell estimated from like compounds, by learned potentials and a fit to DFT's volumes"}, "values": {"sites": {"Tl": {"Vzz_1e21_V_per_m2": -14.1, "asymmetry": 0.83}, "Po": {"Vzz_1e21_V_per_m2": -4.88, "asymmetry": 0.0}, "Cl": {"Vzz_1e21_V_per_m2": -1.02, "asymmetry": 0.91, "Vzz_axis": "at right angles to c", "isotope": "35Cl", "quadrupole_coupling_size_MHz": 2.02, "highest_NQR_line_MHz": 1.14}}}, "ground_state": {"method": "r²SCAN+rVV10", "program": "dft", "energy_above_hull_meV_per_atom": 22, "magnetic_order": "none"}, "notes_on_the_results": {"notes": ["By Löwdin's projections, Cl's p orbital along the axis of Vzz holds 1.83 electrons, and the two across it 1.80 each on average. These counts move charge from anions to cations, so they compare only between sites with like neighbours, and to about 0.03 electron. In our tests an imbalance of under 0.2 electron followed the gradient poorly.", "Where the asymmetry is near 1, Vzz's sign and axis say little."]}, "run_times": {"this_property": ["r²SCAN+rVV10 single point with electric field gradients (14 atoms, 5×5×5 k-mesh): 81 s on 4 vCPUs (Intel Xeon).", "r²SCAN+rVV10 single point (14 atoms, 5×5×5 k-mesh): 90 s on 4 vCPUs (Intel Xeon).", "Together these used 11 vCPU-minutes."]}}